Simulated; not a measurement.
{"formula": "Na5Ca2Al(PO4)4", "space_group": "Cc", "property": "relaxed structure and formation energy", "method": {"name": "r²SCAN", "program": "dft", "known_error": "On oxides and halides in our tests, it missed measured formation enthalpies by 0.07 eV per atom and volumes by 1% on average. Its competing phases and elements may have used any of our builds. Put on one zero, their energies agreed within 0.13 meV per atom in nine of ten, but about one magnetic run in fifty ended in another state."}, "notes": ["A learned potential took the relaxation's first steps, and DFT finished it. No distortion of lower symmetry was looked for, except any that an order of spins or orbitals brings, so the crystal may be unstable against one.", "The hull is built from a list of measured and predicted phases of these elements, in the same method. Most of those were relaxed by a learned potential and then loosely by DFT, which in a few left the potential's cell as it was.", "A label such as Na1 counts that element's sites, in the structure's order.", "Our list of phases has no other structure of this formula, so none was compared.", "The gap in r²SCAN is typically 20 to 30% too narrow, by our tests."], "caution": "Some of these results are doubtful; see the notes after them.", "values": {"formation_energy_eV_per_atom": -2.743, "energy_above_hull_meV_per_atom": 3, "cohesive_energy_eV_per_atom": 5.32, "band_gap_eV": 5.5, "density_g_per_cm3": 2.85, "volume_Å3_per_atom": 12.51, "magnetic_order": "none", "dimensions_of_bonding": 3, "is_polar": true, "nearest_neighbours_Å": {"P–O": 1.52, "Al–O": 1.73, "Na–O": 2.27, "Ca–O": 2.3}, "neighbours": {"Na1": "8 O (4 at 2.35 to 2.47 and 4 at 2.79 to 3.06 Å) [1 more O at 3.31 Å]", "Na2 and Na5": "7 O at 2.29 to 2.85 Å [more O from 3.23 Å]", "Na3": "6 O at 2.38 to 2.75 Å and 2 P at 2.91 and 2.96 Å [2 more P at 3.13 to 3.20 Å]", "Na4": "6 O at 2.27 to 2.76 Å [1 more O at 3.22 Å]", "Ca1": "8 O at 2.30 to 3.00 Å", "Ca2": "7 O (6 at 2.35 to 2.44 and 1 at 2.93 Å) [1 more O at 3.33 Å]", "Al": "4 O at 1.73 to 1.77 Å [AlO₄ tetrahedron, angles 101 to 113°]", "P1, P2 and P4": "4 O at 1.52 to 1.60 Å", "P3": "4 O (3 at 1.53 and 1 at 1.59 Å) and 1 Na at 2.91 Å", "O1, O2, O8, O9 and O11": "1 P at 1.52 to 1.54 Å, 3 Na (2 at 2.27 to 2.47 and 1 at 2.75 to 2.99 Å) and 1 Ca at 2.36 to 2.59 Å", "O3": "1 P at 1.53 Å, 1 Na at 2.32 Å and 2 Ca at 2.35 and 3.00 Å", "O4": "1 P at 1.53 Å and 3 Na (1 at 2.29, 1 at 2.32 and 1 at 2.38 Å)", "O5": "1 P at 1.58 Å, 1 Al at 1.73 Å (P–O–Al 136°) and 1 Ca at 2.81 Å", "O6": "1 P at 1.55 Å, 2 Ca at 2.36 and 2.42 Å and 1 Na at 2.55 Å", "O7": "1 P at 1.59 Å, 1 Al at 1.75 Å (P–O–Al 129°), 1 Na at 2.56 Å and 1 Ca at 2.93 Å", "O10": "1 P at 1.53 Å, 1 Ca at 2.44 Å and 4 Na (3 at 2.49 to 2.59 and 1 at 3.06 Å)", "O12": "1 P at 1.52 Å, 1 Ca at 2.30 Å and 1 Na at 2.35 Å", "O13": "1 P at 1.53 Å, 2 Na at 2.31 and 2.40 Å and 1 Ca at 2.36 Å", "O14 and O16": "1 P at 1.58 to 1.60 Å, 1 Al at 1.76 to 1.77 Å (P–O–Al 118 to 130°) and 2 Na at 2.47 to 2.83 Å", "O15": "1 P at 1.52 Å, 1 Ca at 2.31 Å and 2 Na at 2.47 and 2.79 Å"}, "shortest_distances_of_other_pairs_Å": {"Na–Al": 3.13, "Na–Na": 3.15, "Ca–P": 3.21, "Na–Ca": 3.29, "Ca–Al": 3.89, "Ca–Ca": 3.97}, "lowest_mixture_of_other_formulas": [{"formula": "Na3Al(PO4)2", "space_group": "C2/c", "share_of_atoms": 0.5, "formation_energy_eV_per_atom": -2.619, "structure_is_by_analogy": true}, {"formula": "NaCaPO4", "space_group": "Pna2_1", "share_of_atoms": 0.5, "formation_energy_eV_per_atom": -2.873, "structure_is_from": "the Materials Project"}], "energy_above_that_mixture_meV_per_atom": 3}, "measured": ["Measured at an unlisted temperature: a = 11.071 Å, b = 13.951 Å, c = 10.511 Å and β = 119.34° (Zeitschrift für Kristallographie 209, 76, 1994; COD 8103837). The relaxed volume is 1.0% smaller. In the measured cell, the relaxed fractional coordinates put every atom within 0.10 Å of its measured place.", "Measured: volume 12.64 Å³/atom (diffraction)."], "structure": {"cell": {"a": 11.008, "b": 13.909, "c": 10.47, "beta": 119.09}, "sites": [["Na", "4a", 0, 0.0066, 0], ["Na", "4a", 0.0186, 0.4842, 0.512], ["Na", "4a", 0.2149, 0.1781, 0.8572], ["Na", "4a", 0.3307, 0.3694, 0.6885], ["Na", "4a", 0.3339, 0.1284, 0.6459], ["Ca", "4a", 0.3322, 0.3903, 0.1585], ["Ca", "4a", 0.3708, 0.1071, 0.2051], ["Al", "4a", 0.112, 0.2405, 0.2961], ["P", "4a", 0.0201, 0.2442, 0.5265], ["P", "4a", 0.0575, 0.2521, 0.999], ["P", "4a", 0.1799, 0.0294, 0.3479], ["P", "4a", 0.1792, 0.4557, 0.3389], ["O", "4a", 0.024, 0.0204, 0.244], ["O", "4a", 0.0234, 0.4761, 0.2424], ["O", "4a", 0.0303, 0.357, 0.9499], ["O", "4a", 0.1766, 0.2423, 0.6303], ["O", "4a", 0.2062, 0.3455, 0.3287], ["O", "4a", 0.2166, 0.236, 0.0893], ["O", "4a", 0.22, 0.1402, 0.3675], ["O", "4a", 0.2199, 0.0109, 0.9993], ["O", "4a", 0.2281, 0.4789, 0.4985], ["O", "4a", 0.2699, 0.0165, 0.7896], ["O", "4a", 0.2674, 0.4951, 0.7821], ["O", "4a", 0.4491, 0.3476, 0.0353], ["O", "4a", 0.4516, 0.166, 0.0485], ["O", "4a", 0.4935, 0.25, 0.8624], ["O", "4a", 0.4966, 0.3172, 0.3704], ["O", "4a", 0.4973, 0.2693, 0.6059]], "relaxed_in": "r²SCAN", "before_relaxation": {"source": "a measured one from the Crystallography Open Database", "space_group": "Cc", "cell": {"a": 11.071, "b": 13.951, "c": 10.511, "beta": 119.34}, "sites": [["Na", "4a", 0, 0.0062, 0], ["Na", "4a", 0.016, 0.4848, 0.5104], ["Na", "4a", 0.2097, 0.1784, 0.8523], ["Na", "4a", 0.325, 0.3701, 0.6864], ["Na", "4a", 0.3314, 0.1298, 0.6425], ["Ca", "4a", 0.3311, 0.3902, 0.1574], ["Ca", "4a", 0.3679, 0.1079, 0.2013], ["Al", "4a", 0.1079, 0.2408, 0.2952], ["P", "4a", 0.0163, 0.2443, 0.523], ["P", "4a", 0.0536, 0.2526, 0.9981], ["P", "4a", 0.1757, 0.0303, 0.3443], ["P", "4a", 0.1756, 0.4554, 0.3381], ["O", "4a", 0.0201, 0.0204, 0.2459], ["O", "4a", 0.0204, 0.4758, 0.2442], ["O", "4a", 0.0251, 0.356, 0.9474], ["O", "4a", 0.1721, 0.2427, 0.6262], ["O", "4a", 0.2013, 0.3454, 0.3318], ["O", "4a", 0.2119, 0.2372, 0.0879], ["O", "4a", 0.2141, 0.1405, 0.3654], ["O", "4a", 0.222, 0.0116, 0.9946], ["O", "4a", 0.2279, 0.4815, 0.4966], ["O", "4a", 0.26, 0.0131, 0.7794], ["O", "4a", 0.2603, 0.4978, 0.7773], ["O", "4a", 0.447, 0.3466, 0.0347], ["O", "4a", 0.4482, 0.1665, 0.0442], ["O", "4a", 0.489, 0.2512, 0.8596], ["O", "4a", 0.4928, 0.3171, 0.3713], ["O", "4a", 0.4955, 0.268, 0.6056]]}}, "notes_on_the_results": {"notes": ["Through its 6 to 8 O, each Na shares faces with 0 to 1 Na and 1 to 2 Ca, edges with 3 to 4 Na, 0 to 1 Ca, 0 to 1 Al and 0 to 3 P, and corners with 1 to 6 Na, 0 to 3 Ca, 0 to 1 Al and 2 to 6 P. Through its 8 O, Ca1 shares faces with 4 Na, edges with 2 P, and corners with 2 Na, 2 Ca, 1 Al and 4 P. Through its 7 O, Ca2 shares faces with 3 Na, edges with 2 Na and 1 P, and corners with 2 Na, 2 Ca, 1 Al and 5 P. Through its 4 O, Al shares edges with 2 Na, and corners with 1 Na, 2 Ca and 4 P. Through its 4 O, each P shares edges with 0 to 4 Na and 0 to 1 Ca, and corners with 3 to 8 Na, 2 to 3 Ca and 1 Al.", "The formation energy is relative to bcc Na, fcc Ca, fcc Al, black P (measured enthalpies usually start from red P or else from white P, which lies higher) and O₂ molecules.", "The relaxed crystal is itself among the listed phases, one from the Materials Project, and the Materials Project or the COD lists a sample in its space group.", "No moments survive from a start with parallel spins.", "Whether the band gap is direct is left open, since the calculated cell is nearly 2 copies of a smaller one, whose bands it folds together."]}, "run_times": {"relaxation_and_ground_state": ["The learned potential PET-MAD, first guess at the structure, which DFT may not use (56 atoms): 29 s on 4 vCPUs (AMD EPYC).", "r²SCAN single point, 2 runs (56 atoms): 22 s (16 k-points, spin-polarised) and 40 s (60 k-points) on 16 vCPUs (AMD EPYC).", "r²SCAN relaxation (56 atoms, 16 k-points, 6 steps): 23 s on 16 vCPUs (AMD EPYC).", "r²SCAN single point with band energies, 3 runs (56 atoms, 16 k-points): from 26 s (bands at 15 k-points) to 57 s (bands at 55 k-points) on 16 vCPUs (AMD EPYC), summing to 1.9 min.", "Together these used 54 vCPU-minutes."]}}